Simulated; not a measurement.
{"formula": "Sc2InSi", "space_group": "Amm2", "property": "electric field gradients and quadrupole couplings", "method": {"name": "r²SCAN", "program": "dft", "known_error": "In our tests on 74 crystals, 83 quadrupole couplings of various elements lay typically 10% from the measured ones, and within 25% four times in five, though small ones can be far off."}, "notes": ["The gradients are for atoms at rest. Vzz is the tensor's principal value of largest size. A coupling is the size of eQVzz/h, for the isotope's tabulated quadrupole moment Q (Stone, IAEA, INDC(NDS)-0833, 2021). A site's number counts its element's sites in the structure's order.", "Spin–orbit coupling is left out, which can move the gradients at and beside In. In our tests it moved some heavy elements' by next to nothing, and Bi's in Bi₂Se₃ by over half."], "caution": "Some of these results are doubtful; see the notes after them.", "structure": {"cell": {"a": 3.925, "b": 4.151, "c": 10.41}, "sites": [["Sc", "2a", 0, 0, 0], ["Sc", "2b", 0.5, 0, 0.2765], ["In", "2a", 0, 0, 0.7188], ["Si", "2b", 0.5, 0, 0.5448]], "relaxed_in": "r²SCAN", "starting_structure": "a guess, made by putting other elements into a known structure and scaling its cell"}, "values": {"sites": {"Sc1": {"Vzz_1e21_V_per_m2": -0.74, "asymmetry": 0.41, "isotope": "45Sc", "quadrupole_coupling_size_MHz": 3.93, "highest_NQR_line_MHz": 0.827}, "Sc2": {"Vzz_1e21_V_per_m2": 0.81, "asymmetry": 0.79, "isotope": "45Sc", "quadrupole_coupling_size_MHz": 4.31, "highest_NQR_line_MHz": 0.862}, "In": {"Vzz_1e21_V_per_m2": 7.85, "asymmetry": 0.99, "isotope": "115In", "quadrupole_coupling_size_MHz": 147, "highest_NQR_line_MHz": 22.4}, "Si": {"Vzz_1e21_V_per_m2": -1.56, "asymmetry": 0.3}}}, "ground_state": {"method": "r²SCAN", "program": "dft", "energy_above_hull_meV_per_atom": 131, "magnetic_order": "none"}, "notes_on_the_results": {"notes": ["By Löwdin's projections, In's p orbital along the axis of Vzz holds 0.76 electrons, and the two across it 0.96 each on average. These counts move charge from anions to cations, so they compare only between sites with like neighbours, and to about 0.03 electron. In our tests an imbalance of under 0.2 electron followed the gradient poorly.", "At Sc1, Sc2 and Si, a coarser mesh of k-points may change the gradient by up to a quarter, or by 0.04 × 10²¹ V/m² where it is small.", "Where the asymmetry is near 1, Vzz's sign and axis say little."]}, "run_times": {"this_property": ["r²SCAN single point with electric field gradients, 2 runs (4 atoms): 9 s (4,680 k-points) and 35 s (12,160 k-points) on 16 vCPUs (AMD EPYC).", "r²SCAN single point (4 atoms, 2,496 k-points): 37 s on 4 vCPUs (AMD EPYC).", "Together these used 14 vCPU-minutes."]}}